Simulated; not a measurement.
{"formula": "Ba4LaRu3O12", "space_group": "C2/m", "property": "a calculation that gave no result", "of": {"calculation": "the phonons' Boltzmann equation", "settings": {"functional": "r2SCAN", "temperature": 300, "grain": 100}}, "method": {"name": "the phonons' Boltzmann equation, for the crystal as relaxed in r²SCAN", "program": "dft"}, "notes": ["The remaining notes are on the crystal's structure and ground state.", "r²SCAN can choose the wrong magnetic order, or give one to a crystal that really has none."], "caution": "The crystal's structure or ground state is in some doubt; see the notes after the results.", "structure": {"cell": {"a": 10.269, "b": 5.965, "c": 10.655, "beta": 111.03}, "sites": [["Ba", "4i", 0.1314, 0, 0.3952], ["Ba", "4i", 0.2716, 0, 0.837], ["La", "2a", 0, 0, 0], ["Ru", "2d", 0, 0.5, 0.5], ["Ru", "4i", 0.4276, 0, 0.2462], ["O", "4i", 0.2438, 0, 0.1132], ["O", "4i", 0.3773, 0, 0.6069], ["O", "8j", 0.0113, 0.2668, 0.8435], ["O", "8j", 0.1183, 0.2689, 0.6342]], "relaxed_in": "r²SCAN", "starting_structure": "a calculated one from the Materials Project"}, "ground_state": {"method": "r²SCAN", "program": "dft", "energy_above_hull_meV_per_atom": 3, "magnetic_order": "antiferromagnetic"}, "notes_on_the_results": {"notes": ["The conductivity isn't settled, since in 2 of the 18 pairs of displaced supercells the electrons settled with other magnetic moments than the crystal's at rest.", "The remaining notes are on the crystal's structure and ground state.", "In its magnetic order, a distortion shifts atoms by up to 0.02 Å, which is averaged out in the structure that is given.", "Without a U, the gap in r²SCAN of a compound with moments on an open d shell can be several times too narrow.", "The ground state leaves out spin–orbit coupling, which is strong on Ru, and can change or remove the moments, and with them the order and any gap."]}, "run_times": {"this_calculation": ["Drawing of randomly displaced supercells: 3 s on 4 vCPUs (AMD EPYC).", "r²SCAN single point, 38 runs (spin-polarised): from 1.9 min (120 atoms, 2×2×2 k-mesh) to 24 min (200 atoms, 9 k-points) on 16 vCPUs (AMD EPYC), summing to 5.8 h.", "r²SCAN single point, 2 runs (200 atoms, 32 k-points, spin-polarised): 18 to 26 min each on 32 vCPUs.", "Together these used 117 vCPU-hours."]}}